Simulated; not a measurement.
{"formula": "HfNiRh2", "space_group": "P4/mmm", "property": "Bader charges", "method": {"name": "r²SCAN, with Bader's analysis of the density", "program": "our DFT code", "known_error": "In our tests on over 100 crystals, our DFT code's and VASP's mean charges of an element differed by 0.01 e in the median, and by about 0.3 e at most, in perchlorates, where our DFT code's match a calculation with all the electrons."}, "notes": ["A Bader charge is not an oxidation state: in a salt it's usually smaller, and in an alloy it also counts how the atoms share the space.", "Our own script averages the atoms' charges, and gives any maximum of the density on a bond between two like atoms of a non-metal or metalloid to those atoms.", "Electrons between the atoms, as in an electride, count as an atom's unless the density has a maximum there.", "The values leave out spin–orbit coupling.", "The remaining notes are on the crystal's structure and ground state.", "r²SCAN can give a metal moments that are too large, or that the real one lacks, and can choose the wrong order."], "values": {"mean_charges_e": {"Hf": 1.74, "Ni": -0.21, "Rh": -0.76}, "mean_basin_volumes_Å3": {"Hf": 11.8, "Ni": 12.3, "Rh": 16.7}}, "structure": {"cell": {"a": 3.916, "c": 3.743}, "sites": [["Hf", "1a", 0, 0, 0], ["Ni", "1c", 0.5, 0.5, 0], ["Rh", "2e", 0, 0.5, 0.5]], "relaxed_in": "r²SCAN", "starting_structure": "a calculated one from the Alexandria database"}, "ground_state": {"method": "r²SCAN", "program": "our DFT code", "energy_above_hull_meV_per_atom": 2, "magnetic_order": "ferromagnetic"}, "run_times": {"this_property": ["Our DFT code, r²SCAN single point with Bader charges (4 atoms, 3,456 k-points, spin-polarised): 97 s on 4 vCPUs (AMD EPYC)."]}}